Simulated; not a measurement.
{"title": "Selective deposition: MoCl₅ [molybdenum pentachloride] on a layer of the inhibitor Hhfac [hexafluoroacetylacetone (enol)] on bare Mo(110)", "layer": {"each_molecule_binds_by": "Hhfac → C₅HO₂F₆* + ½ H₂", "molecules_in_the_full_cell": 4, "molecules_per_nm2": 2.6, "note": "The layer is taken as given here, whether or not it would form and last at a process's temperature."}, "notation": "A star marks what is bound to the surface, and an inhibitor's group is written as its formula in square brackets.", "series": [{"series": "Selective deposition: MoCl₅ [molybdenum pentachloride] on a layer of Hhfac [hexafluoroacetylacetone (enol)] on each surface", "what_changes": "the surface"}, {"series": "Selective deposition: each precursor on a layer of Hhfac [hexafluoroacetylacetone (enol)] on bare Mo(110)", "what_changes": "the precursor"}, {"series": "Selective deposition: MoCl₅ [molybdenum pentachloride] on a layer of each inhibitor on bare Mo(110)", "what_changes": "the inhibitor"}], "method": {"slab": "The slab was cut from the bulk crystal, with 4 atomic layers. The lowest 2 are held at the bulk's places. Its pattern was then repeated in a wider cell. Learned potentials proposed the layer's packing. For this record DFT relaxed all but the 44 held atoms of the slab's 144 (Mo₈₈C₂₀H₄O₈F₂₄), in a periodic cell of 12.96 by 13.34 Å at 117° (1.54 nm²) that is 27.5 Å high. Those atoms and that height are the full layer's.", "dft": "Plane-wave PAW DFT, with a cutoff of 570 eV (around which the plane waves fade out), a 2×2 mesh of k-points shifted from Γ by 0.5 and 0.5 of a step, Gaussian smearing of 0.2 eV and a dipole correction. Each gas is one molecule in a box, at the same cutoff. Structures were converged on r²SCAN+rVV10's own forces, to 0.05 eV/Å, or at worst 0.1, unless a doubt says otherwise, by our optimiser, in which a learned potential only chooses the next point. Each energy is then a single point with a search for lower electronic states, magnetic ones included. The values in optB88-vdW and rev-vdW-DF2 are such single points on r²SCAN+rVV10's structures, and not those methods' own minima or saddles.", "search": "The structures were proposed by the potential PET-MAD (PET-MAD-S 1.6, learned from r²SCAN without spin), with D3(BJ) added. For binding, the whole precursor was dropped on the layer from up to 32 starts, and the lowest were briefly annealed with the layer. A reaction's own start counts as bound too, unless the potential's way in to it has a hump that would hinder it. A lower start behind such a hump is noted, or listed as a reaction if it binds by over 1.8 eV. Each search's energies count from the lowest, in DFT, of a few forms of the layer alone, among them any lower one that it had itself made. These reactions were searched, unless a note says otherwise: the sort that is fastest on the clean face and up to two others, at the roomiest places that the layer leaves, and the likeliest of a few sorts of attack on the inhibitor. For each, the precursor was lowered into the layer from up to 32 starts, held with its bonds half made, and annealed. The lowest structures were climbed to saddles, or scanned along those bonds. Where the top was low, the precursor was also drawn back out by stages, to look for a higher point on its way in. DFT then converged the best path's top and its products, but didn't follow the path between them. A saddle has a negative curvature in DFT along the reacting bonds, and may have soft unstable motions besides. Where none was reached, the top is a structure that springs held, without the springs' energy, which can lie above or below the true saddle. Where the way in has a top too, the values are for the one whose free energy at 500 K is estimated to be higher, and each rate takes whichever is higher by its own method and temperature. A second learned potential also annealed some of the best structures, and its structure is used where DFT found that clearly lower. A lower pose or path, or another reaction altogether, may exist.", "warnings": "The optimiser's points go through the program's interface for dynamics, which can warn of a trajectory's energy whenever the search jumps to an unrelated structure. A real change of electronic state at a given structure shows against its single point, and is then listed as a doubt.", "states": "All of these are r²SCAN+rVV10's, unless a key names another method. An atom's number is its place in the cell, and a bonded neighbour is any atom within about 1.3 times the sum of the covalent radii, which at a saddle can be a mere contact. Energies count from the surface before the step, with any arriving gas far away. Atoms' moments are Hirshfeld's. The dipole is the whole cell's, and is positive where its positive end is on top. The room above a site is the mean distance to the inhibitors' nearest heavy atom from points 1.5, 3 and 4.5 Å above it, each counted up to 6 Å. Positions are those of the precursor and the atoms that hold it, with the vacuum along +z.", "rates": "Rates are by transition-state theory, from each named method's energies on r²SCAN+rVV10's structures, with a value for each temperature. The spread is the range of the methods' logarithms. rev-vdW-DF2 and optB88-vdW are close kin, so their agreement shows little. Gases are ideal, with their translation, rigid rotation, symmetry number and spin. Vibrations from the clean face are r²SCAN+rVV10's harmonic ones for the same sort of state without the inhibitor, so they leave out any entropy that crowding takes. Estimated vibrations come from a rule of ours, which turns a gas's rigid motions into soft vibrations and is fitted to calculated ones, so their prefactors are only typical ones. On 919 calculated states, most of them outside that fit, it misses the free energy's thermal part by 12% on average (about 13-fold in a rate at 280 °C), and by far more with bulky ligands, so it's shifted to match a like calculated state where there is one. Every site is taken to cover 0.2 nm², to match the calculated one, to ignore its neighbours and to trap each molecule that strikes it while it's empty. Desorption follows from that by detailed balance. “At once” marks a constant over kT/h, about 10¹³ s⁻¹, where this theory fails and no spread is given. A reaction's rate is how fast an unreacted site is converted for good, if that were its only reaction. A product can fall back until its by-product leaves, or until a further step uses it up, which is assumed to take a second. Only the time that a site spends unreacted is counted, so a rate can exceed that step's. The rate includes the wait for a molecule, so it can't exceed the collisions, and methods that all reach that limit may still differ on the barrier. Tunnelling, other conformers and a weakly bound molecule's free gliding are left out, so the spread isn't the whole error. These are single steps on an ideal face, and not rates of growth. An unbonded top on the way in has a loose molecule's estimate, plus 0.14 eV at 500 K, which is the mean excess of six such tops' own vibrations on oxides."}, "known_errors": ["This method's transition states missed our check against measurements: r²SCAN+rVV10 put 18 of 19, mostly of small molecules on silicon and metals, lower against the gas than experiments do, and was off by 0.38 eV on average (76% of their mean size, or 3.7 decades in a rate at 250 °C), and rev-vdW-DF2 by 0.30 eV (59%). A second check judged r²SCAN+rVV10's mean errors by pass marks that we fixed beforehand. Its measurements are mostly of small molecules, and its desorptions mostly of weakly bound ones, near 200 K. The 55 free-energy barriers to desorption from metals were 22% off, mostly too high, which passes, but is no better than guessing one value for all (rev-vdW-DF2 was 30% off, mostly too low, and misses). Without Au and Ag r²SCAN+rVV10's error is 32%, which would miss. The 31 on bare oxides and graphite were 18% off, which passes (rev-vdW-DF2 was 29% off, and misses). The 20 prefactors of desorption were 1.5 decades off, mostly too high, which only just passes, but is no better than guessing one value for all. The 16 free-energy barriers to a first reaction on metals were 26% off, mostly too low, which misses (rev-vdW-DF2 was 26% off, mostly too low, and misses). The 14 free-energy barriers to a layer's decomposition on metals were 51% off, mostly too high, which misses, and is no better than guessing one value for all (rev-vdW-DF2 was 50% off, and misses). The worst was four times too high, in a perfect layer that left its fragments no free site, and 3 more layers gave no value. The 10 chances that a precursor reacts at a collision were 4.2 decades off, too high in 8, which misses, and is no better than guessing one value for all (rev-vdW-DF2 was 4.0 decades off, too high in 8, and misses). About half of those references are our estimates from the dose that saturates a face, whereas the calculation is for its best site. The 12 chances that H₂ or CH₄ reacts at a collision with a metal were 1.6 decades off, too high in 12, which passes (rev-vdW-DF2 was 1.0 decades off, too high in 10, and passes). The 43 full layers' densities were 27% off, which misses. On metals the outcome was right for 42 of 43 molecules that react on heating, and 18 of 27 that leave whole, which misses. Another 5 of its slowest cases hadn't ended. No rate was checked for a precursor of Mo, Ru or Hf, on a native oxide, or for any precursor on a layer.", "The layer is one packing in a small periodic cell, on an ideal slab, and a missing molecule repeats in every cell. A real layer has a range of gaps, and boundaries and dirt, and can spread aside to make room. A co-reactant can also change it, as by hydrolysing a silane's remaining ligands. So these numbers don't say whether a real film grows. No barrier in a layer has been checked against a measurement.", "Forty cases on layers were searched again, from another seed and with twice the effort. In r²SCAN+rVV10, 76 bound states moved by 0.06 eV on average (5% of the binding), and three were lower by 0.2 to 0.9 eV. 126 reactions' tops moved by 0.15 eV (13% of their mean distance from the gas's level): 12 were lower by 0.2 to 1.3 eV, and 14 higher by 0.2 to 1.0. So the fastest rate at 250 °C moved over a hundredfold on 17 of 75 faces. Both searches share their potentials and their rules for sites, and can miss the same path.", "Outside the rates, energies are electronic ones, extrapolated to no smearing, with no zero-point, thermal or entropy terms and no spin–orbit coupling. They hold for this slab and coverage, and the slab's size wasn't varied for this case.", "These are calculated steps on ideal slabs, and no forecast of whether or where a film grows, even where the methods agree. A rule that we built on such steps called 22 of 50 published cases of selective deposition rightly (44%), where always saying “no selectivity” gets 25."], "on_the_full_layer": {"the_layer_alone": {"room_above_the_roomiest_site_Å": 2.1, "work_function_eV": 5.13, "dipole_e_Å": -0.25}, "binding": {"value": {"quantity": "adsorption energy of the whole precursor, which is negative where it binds", "eV": {"r²SCAN+rVV10": -0.62, "optB88-vdW": -0.62, "rev-vdW-DF2": -0.42}, "agreement": "The slab's 3 methods with dispersion agree on the sign, and span 0.20 eV, or 32% of r²SCAN+rVV10's value."}, "held_by": "no bond or hydrogen bond, going by distances", "shortest_distances_Å": {"its Cl to an inhibitor's F": 3.13}, "height_of_its_Mo_above_the_undisturbed_layer's_highest_heavy_atom_Å": 1.9, "bader_charge_of_the_bound_molecule_e": -0.27}, "reactions": [{"sort": "scission of its Mo–Cl bond", "equation": "MoCl₅ → MoCl₄* + Cl*"}, {"sort": "an attack at the F that anchors the inhibitor, with a ligand going to the face's Mo", "equation": "[C₅HF₆O₂]* + MoCl₅ → Cl* + [C₅HF₆O₂]MoCl₄*", "outcome": "Its products didn't keep their bonds as DFT relaxed them."}], "rates": {"celsius": [250, 400, 550], "gas_pressure_Pa": 10, "log10_collisions_with_a_site_per_second": [4.1, 4.1, 4.0], "the_whole_molecule": {"vibrations": "estimated", "entropy_of_adsorption_J_per_mol_K_at_400_C_and_1_bar": -172, "desorption": {"log10_rate_constant_per_second": {"r²SCAN+rVV10": [12.2, "at once", "at once"], "rev-vdW-DF2": ["at once", "at once", "at once"], "optB88-vdW": [12.2, "at once", "at once"]}}, "log10_share_of_sites_taken_if_it_did_not_react": {"r²SCAN+rVV10": [-8.0, -9.2, -9.8], "rev-vdW-DF2": [-10.0, -10.7, -11.1], "optB88-vdW": [-8.1, -9.2, -9.9], "spread": [2.0, 1.5, 1.3]}}, "reactions": [{"equation": "MoCl₅ → MoCl₄* + Cl*"}]}}, "on_the_layer_with_one_molecule_missing": {"the_layer_alone": {"room_above_the_roomiest_site_Å": 3.3, "work_function_eV": 5.31, "dipole_e_Å": -0.39}, "binding": {"notes_on_the_results": {"doubts": ["No sound bound state of the whole precursor was found, but a pose reacted as DFT relaxed it."]}}, "reactions": [{"sort": "scission of its Mo–Cl bond", "equation": "MoCl₅ → MoCl₄* + Cl*, where the product has changes beyond this equation (1 more Cl parted from the Mo)", "outcome": "No barrier to the change of bonds was calculated, since in the learned potential this path's top lay over 0.4 eV under the gas, and the precursor didn't stay whole at its start.", "doubts": ["Some of these results are doubtful; see the notes after them."], "values": [{"quantity": "reaction energy with all the products on the surface, from the layer and the gas apart", "eV": {"r²SCAN+rVV10": -5.68, "optB88-vdW": -4.86, "rev-vdW-DF2": -4.99}, "agreement": "The slab's 3 methods with dispersion agree on the sign, and span 0.82 eV, or 14% of r²SCAN+rVV10's value."}], "states": [{"state": "the products on the surface", "energy_eV": -5.68, "lengths_Å": {"Mo131–Cl133": 3.77, "Mo131–Mo82": 3.12, "Cl133–Mo78": 2.52}, "height_of_its_Mo_above_the_undisturbed_layer's_highest_heavy_atom_Å": -2.3, "bonded_neighbours_Å": {"Mo78": "C118 2.23, C119 2.48, Cl133 2.52, 10 Mo at 2.69 to 3.40", "Mo82": "Cl133 2.50, Cl132 2.58, 11 Mo at 2.66 to 3.26", "Mo131": "Cl135 2.31, Cl132 2.38, Cl134 2.53, F109 2.44, Mo77 2.58, Mo81 2.62, Mo76 2.83, Mo82 3.12", "Cl133": "Mo83 2.44, Mo82 2.50, Mo78 2.52"}, "bader_charges_e": {"Mo78": 0.51, "Mo82": 0.34, "Mo131": 0.94, "Cl133": -0.55}, "work_function_eV": 5.4, "dipole_e_Å": -0.48}], "positions_Å": {"the products on the surface": "Mo72 1.58 10.87 12.53; Mo73 1.18 8.07 12.73; Mo77 -1.11 10.27 12.73; Mo78 -1.63 7.46 12.98; Mo80 -3.01 15.09 12.51; Mo81 -3.45 12.46 12.66; Mo82 -3.71 9.71 12.78; Mo83 -4.24 7.00 12.54; Mo86 -6.08 11.91 12.61; Mo131 -2.12 11.56 14.73; Cl132 -4.47 11.24 14.71; Cl133 -3.46 8.03 14.61; Cl134 -2.92 13.96 14.79; Cl135 -2.04 10.27 16.64; Cl136 0.66 9.78 14.48"}, "notes_on_the_results": {"doubts": ["Bonds that the equation doesn't show have changed in the products on the surface (Mo131–Cl136 parted), and its energy includes that."]}}, {"sort": "the reaction of a pose as DFT relaxed it", "equation": "MoCl₅ → its products* (Mo–Cl parted)", "outcome": "A pose that the learned potential had reached from the gas, with springs keeping the precursor whole, reacted as DFT relaxed it. No barrier before that pose was searched for.", "values": [{"quantity": "reaction energy with all the products on the surface, from the layer and the gas apart", "eV": {"r²SCAN+rVV10": -3.47, "optB88-vdW": -2.82, "rev-vdW-DF2": -2.6}, "agreement": "The slab's 3 methods with dispersion agree on the sign, and span 0.87 eV, or 25% of r²SCAN+rVV10's value."}], "states": [{"state": "the products on the surface", "energy_eV": -3.47, "height_of_its_Mo_above_the_undisturbed_layer's_highest_heavy_atom_Å": 0.1, "bonded_neighbours_Å": {"Mo131": "Cl136 2.25, Cl135 2.26, Cl133 2.28, Cl132 2.92, F109 2.54"}, "bader_charges_e": {"Mo131": 1.61}, "moments_muB": {"cell": 2.89, "Mo131": 2.41}, "work_function_eV": 5.79, "dipole_e_Å": -0.81}]}], "not_searched": ["No further reaction was searched, since in the learned potential the precursor reacts freely with the face itself."], "rates": {"celsius": [250, 400, 550], "gas_pressure_Pa": 10, "log10_collisions_with_a_site_per_second": [4.1, 4.1, 4.0], "reactions": [{"equation": "MoCl₅ → MoCl₄* + Cl*, where the product has changes beyond this equation (1 more Cl parted from the Mo)", "note": "No barrier was found on the path to its product, so its rate is an upper limit.", "vibrations": "from the clean face", "log10_chance_that_a_colliding_molecule_reacts_before_it_leaves": {"r²SCAN+rVV10": [0.0, 0.0, 0.0], "rev-vdW-DF2": [0.0, 0.0, 0.0], "optB88-vdW": [0.0, 0.0, 0.0], "spread": [0.0, 0.0, 0.0]}, "log10_rate_per_site_per_second_if_it_were_the_only_reaction": {"r²SCAN+rVV10": [4.1, 4.1, 4.0], "rev-vdW-DF2": [4.1, 4.1, 4.0], "optB88-vdW": [4.1, 4.1, 4.0], "spread": [0.0, 0.0, 0.0]}}, {"equation": "MoCl₅ → its products* (Mo–Cl parted)", "note": "No barrier was found on the path to its product, so its rate is an upper limit.", "vibrations": "estimated", "log10_rate_per_site_per_second_if_it_were_the_only_reaction": {"r²SCAN+rVV10": [4.1, 4.1, 4.0], "rev-vdW-DF2": [4.1, 3.9, 1.1], "optB88-vdW": [4.1, 4.1, 2.4], "spread": [0.0, 0.2, 2.9]}}]}}, "run_times": ["annealing of the layer with the learned potential PET-MAD and D3(BJ), 2 runs (130 to 144 atoms): 277 to 703 s each on 16 vCPUs (Intel Xeon).", "search for the precursor's poses on the layer with the learned potential PET-MAD and D3(BJ), 2 runs (136 to 150 atoms): 467 to 730 s each on 16 vCPUs (AMD EPYC, Intel Xeon).", "search for the precursor's reaction in the layer with the learned potential PET-MAD and D3(BJ), 3 runs (136 to 150 atoms): 1,916 to 2,910 s each on 16 vCPUs (AMD EPYC).", "r²SCAN+rVV10 relaxation of a molecule in the DFT code, with the learned potential PET-MAD choosing the steps (6 atoms): 93 s on 8 vCPUs (AMD EPYC).", "r²SCAN+rVV10 single point of a molecule in the DFT code, with a search for lower electronic states (6 atoms): 97 s on 8 vCPUs (AMD EPYC).", "r²SCAN+rVV10 relaxation, with the learned potential PET-MAD choosing the steps, 8 runs (136 to 150 atoms): 829 to 4,091 s each on 32 vCPUs (AMD EPYC, Intel Xeon).", "anneals by molecular dynamics, and relaxations with a learned potential, and not DFT, 2 runs (150 atoms): 141 to 224 s each on one shared H100.", "r²SCAN+rVV10 single point, with a search for lower electronic states, 6 runs (136 to 150 atoms): 712 to 2,758 s each on 32 vCPUs (Intel Xeon).", "r²SCAN+rVV10 relaxation, with the learned potential PET-MAD choosing the steps, 4 runs (130 to 144 atoms): 61 to 1,450 s each on 16 vCPUs (AMD EPYC, Intel Xeon).", "r²SCAN+rVV10 single point, with a search for lower electronic states, 2 runs (130 to 144 atoms): 1,420 to 2,479 s each on 16 vCPUs (AMD EPYC).", "r²SCAN+rVV10 search for a saddle in the DFT code, with the learned potential PET-MAD choosing the steps, 2 runs (150 atoms): 4,836 to 8,791 s each on 32 vCPUs (AMD EPYC, Intel Xeon).", "r²SCAN+rVV10 held relaxation, with the learned potential PET-MAD choosing the steps (150 atoms): 961 s on 32 vCPUs (AMD EPYC).", "rev-vdW-DF2 single point, with a search for lower electronic states, 3 runs (130 to 144 atoms): 581 to 2,296 s each on 16 vCPUs (AMD EPYC, Intel Xeon).", "optB88-vdW single point, with a search for lower electronic states, 3 runs (130 to 144 atoms): 897 to 970 s each on 16 vCPUs (AMD EPYC, Intel Xeon).", "rev-vdW-DF2 single point of a molecule in the DFT code, with a search for lower electronic states (6 atoms): 44 s on 8 vCPUs (AMD EPYC).", "optB88-vdW single point of a molecule in the DFT code, with a search for lower electronic states (6 atoms): 38 s on 8 vCPUs (AMD EPYC).", "rev-vdW-DF2 single point, with a search for lower electronic states, 5 runs (136 to 150 atoms): 360 to 1,080 s each on 32 vCPUs (AMD EPYC, Intel Xeon).", "optB88-vdW single point, with a search for lower electronic states, 5 runs (136 to 150 atoms): 316 to 1,227 s each on 32 vCPUs (AMD EPYC, Intel Xeon)."]}